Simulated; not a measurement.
{"formula": "MgSO4", "space_group": "Pnma", "property": "electric field gradients and quadrupole couplings", "method": {"name": "r²SCAN", "program": "dft", "known_error": "In our tests on 74 crystals, 83 quadrupole couplings of various elements lay typically 10% from the measured ones, and within 25% four times in five, though small ones can be far off."}, "notes": ["The gradients are for atoms at rest. Vzz is the tensor's principal value of largest size. A coupling is the size of eQVzz/h, for the isotope's tabulated quadrupole moment Q (Stone, IAEA, INDC(NDS)-0833, 2021). A site's number counts its element's sites in the structure's order.", "The remaining notes are on the crystal's structure and ground state.", "A crystal with this formula and space group has been made, but this one began from another, predicted structure, and needn't have the same arrangement of atoms.", "The gap in r²SCAN is typically 20 to 30% too narrow, by our tests."], "caution": "Some of these results are doubtful; see the notes after them.", "values": {"sites": {"Mg": {"Vzz_1e21_V_per_m2": 1.39, "asymmetry": 0.94, "Vzz_axis": "at 88° to its shortest bond (to O)", "isotope": "25Mg", "quadrupole_coupling_size_MHz": 6.68, "highest_NQR_line_MHz": 1.78}, "S": {"Vzz_1e21_V_per_m2": -1.57, "asymmetry": 0.3, "isotope": "33S", "quadrupole_coupling_size_MHz": 2.63, "highest_NQR_line_MHz": 1.34}, "O1": {"Vzz_1e21_V_per_m2": 13.8, "asymmetry": 0.01, "isotope": "17O", "quadrupole_coupling_size_MHz": 8.51, "highest_NQR_line_MHz": 2.55}, "O2": {"Vzz_1e21_V_per_m2": 13.6, "asymmetry": 0.01, "isotope": "17O", "quadrupole_coupling_size_MHz": 8.44, "highest_NQR_line_MHz": 2.53}, "O3": {"Vzz_1e21_V_per_m2": 13.8, "asymmetry": 0.26, "isotope": "17O", "quadrupole_coupling_size_MHz": 8.55, "highest_NQR_line_MHz": 2.53}}}, "measured": ["Measured on MgSO4 (Cmcm): field gradient asymmetry 0.91 (for S, by solid-state NMR).", "Measured on MgSO4 (Cmcm): quadrupole coupling 2.14 MHz (for S, for ³³S, by solid-state NMR)."], "structure": {"cell": {"a": 9.795, "b": 5.896, "c": 4.84}, "sites": [["Mg", "4c", 0.2207, 0.25, 0.0626], ["S", "4c", 0.4048, 0.25, 0.6209], ["O", "4c", 0.0511, 0.25, 0.8241], ["O", "4c", 0.3796, 0.25, 0.3237], ["O", "8d", 0.1632, 0.5515, 0.2575]], "relaxed_in": "r²SCAN", "starting_structure": "a calculated one from the Alexandria database"}, "ground_state": {"method": "r²SCAN", "program": "dft", "energy_above_hull_meV_per_atom": 10, "magnetic_order": "none"}, "notes_on_the_results": {"notes": ["Where the asymmetry is near 1, Vzz's sign and axis say little.", "The remaining notes are on the crystal's structure and ground state.", "The crystal lies 10 meV per atom above another structure of this formula, a measured one (COD 2300128) in space group Cmcm."]}, "run_times": {"this_property": ["r²SCAN single point with electric field gradients (24 atoms, 144 k-points): 19 s on 4 vCPUs (AMD EPYC)."]}}